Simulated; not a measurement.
{"fragment": "SiH3SiH2SiH2", "formula": "Si3H7", "covered_by": "(Cp)*, 3 in the cell, or 1.9 a nm²", "abbreviations": {"Cp": "cyclopentadienyl, C5H5"}, "face": "CoSi(100)", "about": "Part of a network of reactions for the thermal atomic layer deposition of CoSi on itself. The slab was cut from the crystal at rev-vdW-DF2's lattice (a = 4.419 Å), and is 7.5 Å thick, with its lowest 50% of atoms held and Co and Si outermost. In rev-vdW-DF2 it had the lowest surface energy, by only 1 to 3%, of 29 endings of 6 low-index faces that aren't polar, each in its smallest cell, at chemical potentials midway between those of the film's equilibria with its two neighbouring solids. In rev-vdW-DF2's tests of this slab with Cl, CO and an adatom, a finer k-mesh than the energies' moved an energy of adsorption by up to 0.008 eV (0.5%), a wider cell (where the site was the same) by 0.005 eV (0.3%), and more held layers by 0.01 eV (0.7%), where the percentages are of those energies' mean size. The clean slab has no moment in rev-vdW-DF2, but r²SCAN+rVV10 has a magnetic state that is 20 meV an atom lower, which isn't used.", "method": "Plane-wave PAW DFT in our DFT code. rev-vdW-DF2 made the structures and vibrations, from starts that learned potentials proposed, and r²SCAN+rVV10, optB88-vdW and RPBE are single points on those structures. optB88-vdW is close kin to rev-vdW-DF2, so their agreement shows little. RPBE has no dispersion, so it binds large fragments too weakly, to the slab and to each other. A star marks what is adsorbed. Energies are electronic, with no zero-point energy unless they say so. PET-MAD ran with D3 dispersion. The slab is Co64Si64, with its lowest 64 atoms held, in a cell of 1.56 nm² by 25 Å, with a dipole correction. Its k-mesh is 2×2 shifted for structures and 2×2 shifted for energies, which are extrapolated from a Gaussian smearing of 0.2 eV. Each energy had a search for lower electronic states. rev-vdW-DF2's also tested for a magnet, and the other methods have spin only where it found one. In a bond or a structure the slab's atoms are marked (s) and the layer's (l), and z is from the slab's highest atom under the layer alone. Atoms count as bonded within 1.22 times the sum of their covalent radii plus 0.1 Å, and hollows of different stacking aren't told apart. Wavenumbers are with the slab held still, so by the reduced mass the stretch of a bond to one of its atoms is too low, by up to about half where that atom is much the lighter. The layer is held still too, so the stretch of a heavy atom's bond to one of its light atoms can be several times too low. The layer's copies are spectators, and whatever the equation names is added to them. Every structure has that same count, which stay whole on the slab but are arranged anew, and its energy is taken against the layer alone, as its own search arranged it, which needn't be the lowest way. What is added can squeeze the spectators into the rest of a small cell, which can cost more than on a wide face at this coverage. Only a metal atom that is added, bare or in a complex, may bond to spectators, and not if one of its ligands is their like. Any other bond to one counts as another species, and so as another step. Whether such a layer would form, or last at a process's temperature, isn't tested here.", "the_layer_alone_in_rev-vdW-DF2": {"copies_by_their_bonds": {"C to 1 Co (×2); C to 1 Si": 3}}, "known_errors": ["Against 9 binding energies of H, O and small molecules on Ru, Rh and Ir, derived from measurements, the mean absolute error was 0.33 eV (29% of the mean size) in rev-vdW-DF2, 0.49 (43%) in r²SCAN+rVV10, 0.33 (29%) in optB88-vdW and 0.29 (25%) in RPBE. In rev-vdW-DF2, all of them were too strong. RPBE's error is mostly that of NH₃ and two alkanes, which it binds too weakly or not at all. In rev-vdW-DF2, 7 differences between them of over 0.2 eV (0.61 on average) were 25% off, and 100% had the right sign. So rev-vdW-DF2 missed our pass mark (0.2 eV and 25%, with differences under 50% off and 85% right in sign). Trends between faces are barely tested. No measured case had a halogen, a precursor or a large ligand, or was on Mo or a compound.", "That check is of clean faces. Among spectators only two values were checked, water's binding among O on Ru and CO's barrier to burning among O on Rh (with 0.44 of a layer, against the measured 0.5), and the mean absolute error was 0.18 eV (20% of the mean size) in rev-vdW-DF2, 0.33 (37%) in r²SCAN+rVV10, 0.18 (21%) in optB88-vdW and 0.27 (30%) in RPBE. These are too few for a pass.", "A lower arrangement may exist. A fragment that is no step's reactant has seldom had such a start.", "Of 161 random states and tops on covered faces, a search twice as long from another seed found one lower by over 0.1 eV for 29 (18%), by 1.12 eV at most, and only a higher one for 25. It found one for 1 of the 2 that had none.", "In 14 random cases with no spin in the narrower cells, VASP's r²SCAN+rVV10 gave the saddles' heights over their two ends within 0.008 eV of this program's on average (1.0% of their mean size), and 0.04 eV at worst."], "search": "The learned potential PET-MAD relaxed 72 starts, and then 32 changes to the lowest. Some were set aside, as it broke up (17 starts); it bonded to a spectator (11 starts). Another learned potential relaxed the lowest again. DFT relaxed 4 of the proposed structures.", "reaction": "3 SiH4(g) → SiH3SiH2SiH2* + 2.5 H2(g)", "its_energy_eV": {"covered": {"rev-vdW-DF2": -3.12, "r²SCAN+rVV10": -3.67, "optB88-vdW": -2.69, "RPBE": -1.47, "range": "2.20 eV, 80% of their mean size (0.98 eV without RPBE)", "signs": "agree"}, "clean": {"rev-vdW-DF2": -3.41, "r²SCAN+rVV10": -3.95, "optB88-vdW": -2.95, "RPBE": -2.03}}, "rise_from_the_clean_face_eV": {"rev-vdW-DF2": 0.28, "r²SCAN+rVV10": 0.28, "optB88-vdW": 0.26, "RPBE": 0.56, "range": "0.30 eV, 87% of their mean size (0.02 eV without RPBE)", "signs": "agree"}, "in_rev-vdW-DF2": {"bonded": "Si to 2 Co and 2 Si; H to 1 Co (×3); Si to 1 Co and 1 Si (×2)", "bonded_on_the_clean_face": "Si to 2 Co and 2 Si; H to 1 Co (×3); Si to 1 Co and 1 Si (×2)", "bonds_to_the_slab_Å": {"Si1–Co(s)": [2.25, 2.35], "Si1–Si(s)": [2.73, 2.86], "H2–Co(s)": [1.56], "Si4–Co(s)": [2.26], "Si4–Si(s)": [2.44], "H6–Co(s)": [1.51], "Si7–Co(s)": [2.28], "Si7–Si(s)": [2.44], "H8–Co(s)": [1.55]}, "own_bonds_Å": {"Si1–H2": 1.74, "Si1–H3": 1.51, "Si1–Si4": 2.36, "Si4–H5": 1.51, "Si4–H6": 1.89, "Si4–Si7": 2.69, "Si7–H8": 1.76, "Si7–H9": 1.5, "Si7–H10": 1.5}, "bader_charge_e": -0.01, "bader_charges_e": {"Si1": 1.18, "Si4": 0.82, "Si7": 1.58}, "work_function_eV": {"the_layer_alone": 4.33, "with_it": 4.33}, "wavenumbers_cm-1": "110 163 174 212 246 278 301 320 360 393 414 434 446 468 546 588 630 672 684 749 881 953 960 1732 1734 1879 2042 2058 2086 2104", "to_the_nearest_spectators_Å": ["H3–H(l) 2.62", "H6–C(l) 2.65", "Si7–H(l) 2.97"], "structure_Å": "Si1 0.00 0.00 1.31; H2 -1.72 0.22 1.42; H3 0.18 -1.02 2.41; Si4 1.18 1.98 1.82; H5 1.39 2.39 3.25; H6 1.50 3.79 1.36; Si7 3.51 0.64 1.96; H8 5.05 -0.01 1.40; H9 4.09 1.75 2.78; H10 3.08 -0.47 2.87; Co(s) 0.76 -0.39 -0.87; Si(s) -0.37 1.84 -0.85; Si(s) -0.87 -2.08 -0.21; Co(s) -1.72 0.11 -0.14; Si(s) 2.37 1.16 -0.15; Co(s) 1.28 3.26 -0.04; Co(s) 4.49 0.14 -0.04; H(l) -1.15 -3.26 2.64; C(l) 2.22 6.02 2.60; H(l) 6.02 2.21 1.89"}, "notes": ["Some of the clean face's values are from a cell of another width."], "doubts": ["Some of these results are doubtful; see the notes after them."], "notes_on_the_results": {"doubts": ["In rev-vdW-DF2 1 of 3 starts of SiH3SiH2SiH2* on the clean face didn't stay as they were. The lowest of those became SiH3SiHSiH2* + H*, 0.14 eV above the given state, which may be short-lived."]}, "run_times": ["a search for a fragment's layers with the learned potential PET-MAD (228 atoms): 5,561 s on 16 vCPUs (AMD EPYC).", "anneals by molecular dynamics, and relaxations with a learned potential, and not DFT (158 atoms): 165 s on one shared H100.", "relaxations with a learned potential, and not DFT, 2 runs (158 to 168 atoms): 2 to 3 s each on one shared H100.", "rev-vdW-DF2 relaxation of a slab in our DFT code, 8 runs (158 to 168 atoms): 207 to 1,333 s each on 16 vCPUs (AMD EPYC, Intel Xeon).", "rev-vdW-DF2 single point on a slab in our DFT code, with a search for lower electronic states, 4 runs (158 to 168 atoms): 77 to 5,385 s each on 16 vCPUs (AMD EPYC, Intel Xeon).", "a search for a fragment's poses with the learned potential PET-MAD (138 atoms): 990 s on 16 vCPUs (AMD EPYC).", "a search for a fragment's poses among spectators with the learned potential PET-MAD (168 atoms): 868 s on 16 vCPUs (AMD EPYC).", "r²SCAN+rVV10 single point on a slab in our DFT code, with a search for lower electronic states, 2 runs (158 to 168 atoms): 246 to 296 s each on 16 vCPUs (AMD EPYC).", "optB88-vdW single point on a slab in our DFT code, with a search for lower electronic states, 2 runs (158 to 168 atoms): 69 to 72 s each on 16 vCPUs (AMD EPYC).", "RPBE single point on a slab in our DFT code, with a search for lower electronic states, 2 runs (158 to 168 atoms): 40 to 49 s each on 16 vCPUs (AMD EPYC).", "rev-vdW-DF2 force constants of an adsorbate by finite differences in our DFT code, 2 runs (168 atoms): 649 to 2,670 s each on 16 vCPUs (AMD EPYC, Intel Xeon)."]}